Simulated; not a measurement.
{"formula": "Fe3OF7", "space_group": "Cc", "property": "Bader charges", "method": {"name": "r²SCAN+U (U = 2.5 eV on Fe), with Bader's analysis of the density", "program": "our DFT code", "known_error": "In our tests on over 100 crystals, our DFT code's and VASP's mean charges of an element differed by 0.01 e in the median, and by about 0.3 e at most, in perchlorates, where our DFT code's match a calculation with all the electrons."}, "notes": ["Sites are numbered by element in the order of the structure's list, and are given only where an element's atoms differ by 0.05 e or more.", "A Bader charge is not an oxidation state: in a salt it's usually smaller, and in an alloy it also counts how the atoms share the space.", "Our own script averages the atoms' charges, and gives any maximum of the density on a bond between two like atoms of a non-metal or metalloid to those atoms.", "The remaining notes are on the crystal's structure and ground state.", "In our tests on five chlorides and bromides, the gap in r²SCAN with a U was up to 1.5 eV too narrow. We have tested no fluoride, whose gap may be several eV too narrow.", "r²SCAN+U can choose the wrong magnetic order, or give one to a crystal that really has none."], "structure": {"cell": {"a": 10.692, "b": 5.72, "c": 10.39, "beta": 109.52}, "sites": [["Fe", "4a", 0, 0.0057, 0], ["Fe", "4a", 0.002, 0.2815, 0.2654], ["Fe", "4a", 0.2429, 0.2288, 0.5051], ["O", "4a", 0.1082, 0.0379, 0.3885], ["F", "4a", 0.0913, 0.2432, 0.1324], ["F", "4a", 0.1237, 0.2288, 0.6147], ["F", "4a", 0.1318, 0.4831, 0.3874], ["F", "4a", 0.366, 0.0243, 0.6397], ["F", "4a", 0.3676, 0.263, 0.4061], ["F", "4a", 0.3813, 0.4673, 0.6254], ["F", "4a", 0.3928, 0.2605, 0.8822]], "relaxed_in": "r²SCAN+U (U = 2.5 eV on Fe)", "starting_structure": "a calculated one from the Alexandria database"}, "values": {"mean_charges_e": {"Fe": 2.07, "O": -1.13, "F": -0.73}, "charges_of_unlike_sites_e": {"F1": -0.72, "F2": -0.72, "F3": -0.72, "F4": -0.72, "F5": -0.72, "F6": -0.77, "F7": -0.72}, "mean_basin_volumes_Å3": {"Fe": 7.7, "O": 15.7, "F": 15.6}}, "ground_state": {"method": "r²SCAN+U", "program": "our DFT code", "energy_above_hull_meV_per_atom": 149, "magnetic_order": "antiferromagnetic"}, "run_times": {"this_property": ["Our DFT code, r²SCAN+U single point with Bader charges (22 atoms, 144 k-points, spin-polarised): 1.9 min on 16 vCPUs (AMD EPYC)."]}}